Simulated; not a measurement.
{"formula": "EuNi5", "space_group": "P6/mmm", "property": "Bader charges", "method": {"name": "r²SCAN, with Bader's analysis of the density", "program": "our DFT code", "known_error": "In our tests on over 100 crystals, our DFT code's and VASP's mean charges of an element differed by 0.01 e in the median, and by about 0.3 e at most, in perchlorates, where our DFT code's match a calculation with all the electrons."}, "notes": ["A Bader charge is not an oxidation state: in a salt it's usually smaller, and in an alloy it also counts how the atoms share the space.", "Our own script averages the atoms' charges, and gives any maximum of the density on a bond between two like atoms of a non-metal or metalloid to those atoms.", "Electrons between the atoms, as in an electride, count as an atom's unless the density has a maximum there.", "The remaining notes are on the crystal's structure and ground state.", "r²SCAN puts Eu's filled 4f levels too high, which narrows the gap of a compound of divalent Eu or closes it, and its volume can be 5% too small. It also binds trivalent Eu too weakly, by about 0.6 eV for each Eu atom beyond its usual error, in our test against measurement.", "r²SCAN can give a metal moments that are too large, or that the real one lacks, and can choose the wrong order."], "structure": {"cell": {"a": 4.928, "c": 3.899}, "sites": [["Eu", "1a", 0, 0, 0], ["Ni", "2c", "1/3", "2/3", 0], ["Ni", "3g", 0.5, 0, 0.5]], "relaxed_in": "r²SCAN", "starting_structure": "a measured one from the Crystallography Open Database"}, "values": {"mean_charges_e": {"Eu": 1.34, "Ni": -0.27}, "mean_basin_volumes_Å3": {"Eu": 16.9, "Ni": 13.0}}, "ground_state": {"method": "r²SCAN", "program": "our DFT code", "energy_above_hull_meV_per_atom": 0, "magnetic_order": "ferrimagnetic"}, "run_times": {"this_property": ["Our DFT code, r²SCAN single point with Bader charges (6 atoms, 1,300 k-points, spin-polarised): 59 s on 4 vCPUs (AMD EPYC)."]}}